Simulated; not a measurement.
{"step": "Al(C2H5)2(dmap)* → Al(C2H5)2* + dmap*", "abbreviations": {"dmap": "1-dimethylamino-2-propoxide, C5H12NO"}, "face": "θ-CuAl₂(001)", "about": "Part of a network of reactions for the thermal atomic layer deposition of CuAl2 on itself. The slab was cut from the crystal at rev-vdW-DF2's lattice (a = 6.044, c = 4.870 Å), and is 7.1 Å thick, with its lowest 55% of atoms held and Al outermost. In rev-vdW-DF2 it had the lowest surface energy of 29 endings of 9 low-index faces that aren't polar, each in its smallest cell, at chemical potentials midway between those of the film's equilibria with its two neighbouring solids. In rev-vdW-DF2's tests of this slab with Cl, CO and an adatom, a finer k-mesh than the energies' moved an energy of adsorption by up to 0.07 eV (5.8%), a wider cell (where the site was the same) by 0.02 eV (1.8%), and more held layers by 0.10 eV (8.0%), where the percentages are of those energies' mean size. The film is taken to be this form of the crystal, though it may grow in another, or be amorphous.", "method": "Plane-wave PAW DFT in our DFT code. rev-vdW-DF2 made the structures and vibrations, from starts that learned potentials proposed, and r²SCAN+rVV10, optB88-vdW and RPBE are single points on those structures. optB88-vdW is close kin to rev-vdW-DF2, so their agreement shows little, and RPBE has no dispersion, so it binds large fragments too weakly. A star marks what is adsorbed. Each fragment is alone in its cell on a clean face, where a film that grows is crowded and rough. Energies are electronic, with no zero-point energy unless they say so. The slab is Al80Cu30, with its lowest 60 atoms held, in a cell of 1.83 nm² by 27.5 Å, with a dipole correction. Its k-mesh is 2×2 shifted for structures and 3×3 for energies, which are extrapolated from a Gaussian smearing of 0.2 eV. Each energy had a search for lower electronic states. rev-vdW-DF2's also tested for a magnet, and the other methods have spin only where it found one. Wavenumbers are with the slab held still, so by the reduced mass the stretch of a bond to one of its atoms is too low, by up to about half where that atom is much the lighter. Reactants and products are each at their lowest found, and apart, from runs that aren't among those timed here. Free molecules and solids were relaxed in rev-vdW-DF2 too, in cells and meshes of their own, and each method has one cutoff for them and the slab. Atoms count as bonded within 1.22 times the sum of their covalent radii plus 0.1 Å, and hollows of different stacking aren't told apart.", "search": "The learned potential PET-MAD began 32 scans, and refined the lowest, which it also tried at 24 other places. Another learned potential climbed from 32 copies of the lowest tops. A second search began from a low pose of Al(C2H5)2(dmap)* that DFT had relaxed. DFT tried 5 of the lowest paths, and a lower one may exist. Moves between sites and conformers are taken to be faster than the step. One calculator jumped between all these structures, which is the likely cause of any warning on its trajectory's energy.", "known_errors": ["Against 15 barriers of small molecules on Ru, Rh, Ir and NiAl, derived from measurements (three are those of functionals that match molecular beams, one of them RPBE), the mean absolute error was 0.41 eV (46% of the mean size) in rev-vdW-DF2, 0.50 (55%) in r²SCAN+rVV10, 0.35 (39%) in optB88-vdW and 0.16 (18%) in RPBE. On average rev-vdW-DF2 put the 7 from the gas 0.56 eV (77%) too low, the 5 splittings on the surface 0.29 eV (31%) too low and the 3 recombinations 0.28 eV (22%) too high. In rev-vdW-DF2, 29 differences between them of over 0.2 eV (0.87 on average) were 58% off, and 86% had the right sign. So rev-vdW-DF2 missed our pass mark (0.2 eV and 25%, with differences under 50% off and 85% right in sign). RPBE met it. Trends between faces are barely tested. No measured case had a halogen, a precursor or a large ligand, or was on Mo or a silicide.", "In all 26 whole reactions that were checked against tabulated enthalpies (of metal halides, carbonyls and RuO₄), all four methods put the way from the gaseous precursor to the film too far uphill, by a mean 1.6 to 1.9 eV a molecule (47% to 57% of the mean size). Their spread doesn't show this error, and how it's shared among the steps is unknown.", "A random 162 steps were searched again on PET-MAD alone, about three times as hard and from another seed. In rev-vdW-DF2 its top was over 0.1 eV lower (about 14% of a typical barrier) in 24, and that much higher in 11. Only 10 of the lower ones were converged saddles that lead to the products, and those were at most 0.5 eV lower.", "As a test of the program alone, VASP made r²SCAN+rVV10 single points on the same structures for 1099 steps of smaller fragments without spin. Its barriers differed from our DFT code's by a mean 0.004 eV (0.6% of their mean size), and by at most 0.03."], "outcome": "On the lowest proposed path DFT found no saddle, and its products relaxed straight back to the reactants. The path may rise further, so the barrier is a lower bound for it. The top is no stationary point: DFT relaxed it with its reacting coordinates held where PET-MAD's path was highest, and with springs on any other bond within the adsorbate that was about to part.", "top_above_the_reactants_eV": {"rev-vdW-DF2": 0.65, "r²SCAN+rVV10": 0.83, "optB88-vdW": 0.64, "RPBE": 0.46, "range": "0.37 eV, 57% of their mean size (0.19 eV without RPBE)"}, "top_above_the_free_molecule_eV": {"rev-vdW-DF2": -1.15, "r²SCAN+rVV10": -1.1, "optB88-vdW": -1.29, "RPBE": 0.32, "range": "1.61 eV, 167% of their mean size (0.19 eV without RPBE)", "signs": "differ, but only by RPBE's"}, "reaction_energy_eV": {"rev-vdW-DF2": 0.25, "r²SCAN+rVV10": 0.04, "optB88-vdW": 0.37, "RPBE": 0.16, "range": "0.33 eV, 161% of their mean size (0.33 eV without RPBE)", "signs": "agree"}, "rates": {"about": "By transition-state theory, at kT/h over the highest in free energy of the top and the two sides, with no tunnelling, diffusion or count of equivalent paths. Where two fragments meet, a constant is per site, and is to be multiplied by both coverages. The adsorbate's atoms vibrate harmonically on a rigid slab, with imaginary modes and those under 50 cm⁻¹ raised to that, which understates the entropy of what is loosely bound.", "°C": [200, 300, 400], "forward": {"rev-vdW-DF2_zero_point_change_to_the_top_eV": -0.05, "rev-vdW-DF2_prefactor_over_the_top_at_300_°C_per_s": "3.8e+13", "log10_rate_constant_per_s": {"rev-vdW-DF2": [7.1, 8.2, 9.1], "r²SCAN+rVV10": [5.2, 6.7, 7.8], "optB88-vdW": [7.2, 8.4, 9.2], "RPBE": [9.2, 10.0, 10.5], "range": [4.0, 3.3, 2.7], "range_without_RPBE": [2.0, 1.7, 1.4]}}, "backward": {"rev-vdW-DF2_zero_point_change_to_the_top_eV": -0.02, "rev-vdW-DF2_prefactor_over_the_top_at_300_°C_per_s": "1.1e+13", "log10_rate_constant_per_s": {"rev-vdW-DF2": [8.9, 9.6, 10.2], "r²SCAN+rVV10": [4.8, 6.3, 7.3], "optB88-vdW": [10.4, 10.9, 11.2], "RPBE": [10.1, 10.6, 11.0], "range": [5.6, 4.6, 3.9], "range_without_RPBE": [5.6, 4.6, 3.9]}}, "from_the_gas": {"about": "Of an ideal gas that is trapped at every collision, and then either leaves or takes this step, on 15 sites a nm².", "collisions_per_site_and_s_at_10_Pa": [5900.0, 5400.0, 4900.0], "log10_chance_per_collision": {"rev-vdW-DF2": [0.0, 0.0, 0.0], "r²SCAN+rVV10": [0.0, 0.0, 0.0], "optB88-vdW": [0.0, 0.0, 0.0], "RPBE": [-9.0, -8.3, -7.7], "range": [9.0, 8.3, 7.7], "range_without_RPBE": [0.0, 0.0, 0.0]}}}, "in_rev-vdW-DF2": {"apart": {"Al(C2H5)2(dmap)*": "Al to 3 Al; O to 1 Al; N to 1 Al", "Al(C2H5)2*": "Al to 4 Al and 1 Cu; C to 1 Al", "dmap*": "O to 2 Al; N to 1 Al"}, "along_the_path": {"before": {"eV_against_the_top_on_the_structures_mesh": -0.72, "parting_Al1–O22_Å": 1.9, "bonded": "Al to 3 Al; O to 1 Al; N to 1 Al"}, "top": {"eV_against_the_top_on_the_structures_mesh": 0.0, "parting_Al1–O22_Å": 2.97, "bonded": "Al to 3 Al; O to 1 Al; N to 1 Al"}}, "at_the_top": {"bonds_to_the_slab_Å": {"Al1–Al(s)": [2.78, 2.78, 2.79], "O22–Al(s)": [1.78], "N26–Al(s)": [2.2]}, "own_bonds_Å": {"Al1–C2": 2.01, "C2–C5": 1.53, "Al1–C9": 2.01, "C9–C12": 1.54, "C16–C20": 1.53, "C20–O22": 1.41, "C20–C23": 1.54, "C23–N26": 1.5, "N26–C27": 1.49, "N26–C31": 1.48}, "bader_charge_e": -0.9, "bader_charges_e": {"Al1": 1.53, "C2": -0.64, "C5": 0.03, "C9": -0.63, "C12": 0.03, "C16": 0.01, "C20": 0.56, "O22": -1.36, "C23": 0.27, "N26": -1.1, "C27": 0.27, "C31": 0.27}, "work_function_eV": {"clean": 4.06, "with_it": 3.55}, "largest_move_of_a_slab_atom_Å": 0.52, "wavenumbers_cm-1": "34i 45 52 52 62 69 78 83 87 90 115 123 154 158 178 186 217 222 232 235 240 269 291 307 324 348 399 436 476 483 497 537 554 590 631 801 854 873 884 896 918 921 927 969 976 982 999 1057 1069 1077 1123 1146 1150 1156 1163 1202 1209 1217 1273 1300 1341 1347 1354 1356 1356 1377 1387 1392 1399 1414 1427 1431 1433 1435 1436 1438 1443 1444 1446 1455 2866 2884 2885 2891 2904 2906 2913 2917 2922 2925 2926 2939 2951 2956 2974 2977 2988 2989 2995 3020 3031 3055", "structure_Å": "Al1 0.00 0.00 2.25; C2 0.79 1.55 3.26; H3 1.70 1.91 2.75; H4 1.15 1.11 4.21; C5 -0.15 2.72 3.53; H6 -1.05 2.41 4.10; H7 -0.52 3.17 2.60; H8 0.34 3.52 4.11; C9 -0.43 -1.70 3.23; H10 -0.18 -2.59 2.62; H11 0.26 -1.72 4.10; C12 -1.89 -1.81 3.70; H13 -2.06 -2.73 4.29; H14 -2.58 -1.83 2.85; H15 -2.18 -0.95 4.33; C16 4.30 -0.12 3.65; H17 3.64 0.75 3.75; H18 4.81 -0.28 4.61; H19 5.07 0.12 2.89; C20 3.50 -1.35 3.22; H21 2.76 -1.57 4.02; O22 2.75 -1.10 2.05; C23 4.47 -2.54 3.13; H24 5.36 -2.27 2.54; H25 4.81 -2.75 4.16; N26 3.94 -3.82 2.56; C27 4.87 -4.90 2.98; H28 4.89 -4.98 4.08; H29 4.54 -5.85 2.55; H30 5.88 -4.67 2.61; C31 2.59 -4.12 3.11; H32 1.88 -3.35 2.78; H33 2.63 -4.14 4.22; H34 2.27 -5.10 2.75; Al(s) 0.19 -1.46 -0.10; Al(s) -1.92 0.66 0.35; Al(s) 1.06 1.10 -0.09; Al(s) 3.24 -1.04 0.34; Al(s) 3.84 -4.01 0.37"}}, "notes": ["Whatever has over nine atoms other than H is in a wider cell than the rest. Each energy is taken against its own cell's clean slab.", "Another path has a saddle in rev-vdW-DF2, at +0.65 eV from this top.", "No barrier was sought between the gas and its adsorbed state."], "run_times": ["a search for a fragment's poses with the learned potential PET-MAD (144 atoms): 1,142 s on 16 vCPUs (AMD EPYC).", "a search for a step's saddles with the learned potential PET-MAD, 2 runs (144 atoms): 1,231 to 3,417 s each on 16 vCPUs (AMD EPYC).", "rev-vdW-DF2 search for a saddle and its ends in our DFT code, with the learned potential PET-MAD choosing the steps, 3 runs (144 atoms): 2,609 to 7,728 s each on 16 vCPUs (Intel Xeon).", "rev-vdW-DF2 relaxation of a slab in our DFT code (110 atoms): 31 s on 16 vCPUs (AMD EPYC).", "rev-vdW-DF2 single point on a slab in our DFT code, with a search for lower electronic states, 3 runs (110 to 144 atoms): 26 to 826 s each on 16 vCPUs (AMD EPYC, Intel Xeon).", "r²SCAN+rVV10 single point on a slab in our DFT code, with a search for lower electronic states, 2 runs (110 to 144 atoms): 165 to 203 s each on 16 vCPUs (AMD EPYC).", "optB88-vdW single point on a slab in our DFT code, with a search for lower electronic states, 2 runs (110 to 144 atoms): 61 to 90 s each on 16 vCPUs (AMD EPYC).", "RPBE single point on a slab in our DFT code, with a search for lower electronic states, 2 runs (110 to 144 atoms): 47 to 95 s each on 16 vCPUs (AMD EPYC).", "searches for saddles and their ends with a learned potential, and not DFT (144 atoms): 22 s on one shared H100.", "rev-vdW-DF2 force constants of an adsorbate by finite differences in our DFT code, 6 runs (144 atoms): 782 to 2,199 s each on 16 vCPUs (AMD EPYC, Intel Xeon)."]}